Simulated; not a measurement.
{"formula": "ZnSiP2", "space_group": "I-42d", "property": "the elastic constants, and the bulk, shear and Young's moduli", "method": {"name": "small strains, starting from the crystal as relaxed in optB86b-vdW", "program": "VASP 6.6.1", "run_in": "optB86b-vdW", "as_run": ["VASP strained the relaxed crystal, in optB86b-vdW."], "in_general": "The cell is strained slightly along each independent direction, its atoms are relaxed, and the elastic constants are read from the stresses, in the ground state's own method and magnetic order. The moduli are Hill's means for a dense polycrystal at 0 K. They say how a perfect crystal gives at first, and nothing of when it yields or breaks. Our DFT code, VASP or ABINIT gives the forces and stresses, and our own scripts fit the constants to them. Outside our DFT code they also relax the atoms, and they correct VASP's stress for its cutoff."}, "notes": ["VASP strained the relaxed crystal, in optB86b-vdW."], "values": {"bulk_modulus_in_GPa": 88, "shear_modulus_in_GPa": 54, "Young's_modulus_in_GPa": 135}, "structure": {"cell": {"a": 5.39, "c": 10.497}, "sites": [["Zn", "4a", 0, 0, 0], ["Si", "4b", 0, 0, 0.5], ["P", "8d", 0.2659, 0.25, 0.125]], "relaxed_in": "optB86b-vdW", "starting_structure": "a calculated one from the Open Quantum Materials Database"}, "notes_on_the_results": {"notes": ["Elastic constants in GPa (atoms relaxed under strains of about 1%, x along a and y in the plane of a and b): C₁₁ = 138, C₁₂ = 60.3, C₁₃ = 64.8, C₃₃ = 136, C₄₄ = 70.7, C₆₆ = 68.8.", "A polycrystal, by Hill's mean: bulk modulus 88.1 GPa, shear modulus 54.3 GPa, Young's modulus 135 GPa, Poisson's ratio 0.24."]}, "run_times": {"this_calculation": ["The learned potential PET-OMat, finite-difference Hessian to precondition DFT's relaxation, 4 runs (8 atoms): 10 to 11 s each on 4 vCPUs (AMD EPYC), summing to 43 s.", "VASP, optB86b-vdW relaxation in a fixed cell for the elastic constants, 4 runs (8 atoms, 147 k-points): from 80 s to 1.9 min (both of those: 3 steps) on 16 vCPUs, summing to 6.2 min.", "Together these used 1.7 vCPU-hours."]}}